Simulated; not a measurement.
{"step": "CH2NH* → CHNH* + H*", "face": "C54-TiSi₂(131)", "about": "Part of a network of reactions for the thermal atomic layer deposition of TiSi2 on itself. The slab was cut from the crystal at rev-vdW-DF2's lattice (a = 4.805, b = 8.267, c = 8.541 Å), and is 7.5 Å thick, with its lowest 50% of atoms held and Si and Ti outermost. In rev-vdW-DF2 its surface energy is 10% above that of the lowest face that was tried, (111), at chemical potentials midway between those of the film's equilibria with its two neighbouring solids. In rev-vdW-DF2's tests of this slab with Cl, CO and an adatom, a finer k-mesh than the energies' moved an energy of adsorption by up to 0.01 eV (0.8%), a wider cell (where the site was the same) by 0.008 eV (0.5%), and more held layers by 0.01 eV (0.7%), where the percentages are of those energies' mean size. By rev-vdW-DF2's static energies this ending would take up more Si even at the film's Si-poor limit, so a lone fragment here binds to a face that would probably be partly covered. The film is taken to be this form of the crystal, though it may grow in another, or be amorphous.", "method": "Plane-wave PAW DFT in our DFT code. rev-vdW-DF2 made the structures and vibrations, from starts that learned potentials proposed, and r²SCAN+rVV10, optB88-vdW and RPBE are single points on those structures. optB88-vdW is close kin to rev-vdW-DF2, so their agreement shows little, and RPBE has no dispersion, so it binds large fragments too weakly. A star marks what is adsorbed. Each fragment is alone in its cell on a clean face, where a film that grows is crowded and rough. Energies are electronic, with no zero-point energy unless they say so. The slab is Ti24Si48, with its lowest 36 atoms held, in a cell of 1.11 nm² by 22.5 Å, with a dipole correction. Its k-mesh is 2×2 shifted for structures and 3×3 shifted for energies, which are extrapolated from a Gaussian smearing of 0.2 eV. Each energy had a search for lower electronic states. rev-vdW-DF2's also tested for a magnet, and the other methods have spin only where it found one. Wavenumbers are with the slab held still, so by the reduced mass the stretch of a bond to one of its atoms is too low, by up to about half where that atom is much the lighter. Reactants and products are each at their lowest found, and apart, from runs that aren't among those timed here. Free molecules and solids were relaxed in rev-vdW-DF2 too, in cells and meshes of their own, and each method has one cutoff for them and the slab. Atoms count as bonded within 1.22 times the sum of their covalent radii plus 0.1 Å, and hollows of different stacking aren't told apart.", "search": "The learned potential PET-MAD began 18 scans and 40 guesses with the bonds half made, and refined the lowest, which it also tried at 24 other places. Another learned potential climbed from 32 copies of the lowest tops. DFT tried 3 of the lowest paths, and a lower one may exist. Moves between sites and conformers are taken to be faster than the step. One calculator jumped between all these structures, which is the likely cause of any warning on its trajectory's energy.", "known_errors": ["Against 15 barriers of small molecules on Ru, Rh, Ir and NiAl, derived from measurements (three are those of functionals that match molecular beams, one of them RPBE), the mean absolute error was 0.41 eV (46% of the mean size) in rev-vdW-DF2, 0.50 (55%) in r²SCAN+rVV10, 0.35 (39%) in optB88-vdW and 0.16 (18%) in RPBE. On average rev-vdW-DF2 put the 7 from the gas 0.56 eV (77%) too low, the 5 splittings on the surface 0.29 eV (31%) too low and the 3 recombinations 0.28 eV (22%) too high. In rev-vdW-DF2, 29 differences between them of over 0.2 eV (0.87 on average) were 58% off, and 86% had the right sign. So rev-vdW-DF2 missed our pass mark (0.2 eV and 25%, with differences under 50% off and 85% right in sign). RPBE met it. Trends between faces are barely tested. No measured case had a halogen, a precursor or a large ligand, or was on Mo or a silicide.", "A random 162 steps were searched again on PET-MAD alone, about three times as hard and from another seed. In rev-vdW-DF2 its top was over 0.1 eV lower (about 14% of a typical barrier) in 24, and that much higher in 11. Only 10 of the lower ones were converged saddles that lead to the products, and those were at most 0.5 eV lower.", "As a test of the program alone, VASP made r²SCAN+rVV10 single points on the same structures for 1099 steps of smaller fragments without spin. Its barriers differed from our DFT code's by a mean 0.004 eV (0.6% of their mean size), and by at most 0.03."], "outcome": "The top is a saddle that was converged on DFT's forces, with a negative curvature along its mode. DFT relaxations from its two sides gave the structures before and after it. Those could stop at 0.05 eV/Å, so either may be a shelf and no true minimum.", "top_above_the_reactants_eV": {"rev-vdW-DF2": 0.6, "r²SCAN+rVV10": 0.68, "optB88-vdW": 0.66, "RPBE": 0.73, "range": "0.13 eV, 19% of their mean size (0.08 eV without RPBE)"}, "top_above_the_free_molecule_eV": {"rev-vdW-DF2": -1.66, "r²SCAN+rVV10": -1.77, "optB88-vdW": -1.57, "RPBE": -0.75, "range": "1.02 eV, 71% of their mean size (0.20 eV without RPBE)", "signs": "agree"}, "reaction_energy_eV": {"rev-vdW-DF2": 0.14, "r²SCAN+rVV10": 0.18, "optB88-vdW": 0.17, "RPBE": 0.27, "range": "0.13 eV, 68% of their mean size (0.04 eV without RPBE)", "signs": "agree"}, "rates": {"about": "By transition-state theory, at kT/h over the highest in free energy of the top and the two sides, with no tunnelling, diffusion or count of equivalent paths. Where two fragments meet, a constant is per site, and is to be multiplied by both coverages. The adsorbate's atoms vibrate harmonically on a rigid slab, with imaginary modes and those under 50 cm⁻¹ raised to that, which understates the entropy of what is loosely bound.", "°C": [200, 300, 400], "forward": {"rev-vdW-DF2_zero_point_change_to_the_top_eV": -0.17, "rev-vdW-DF2_prefactor_over_the_top_at_300_°C_per_s": "1.0e+13", "log10_rate_constant_per_s": {"rev-vdW-DF2": [8.4, 9.3, 9.9], "r²SCAN+rVV10": [7.5, 8.6, 9.3], "optB88-vdW": [7.7, 8.7, 9.4], "RPBE": [7.0, 8.1, 8.9], "range": [1.4, 1.2, 1.0], "range_without_RPBE": [0.9, 0.7, 0.6]}}, "backward": {"rev-vdW-DF2_zero_point_change_to_the_top_eV": -0.03, "rev-vdW-DF2_prefactor_over_the_top_at_300_°C_per_s": "1.1e+13", "log10_rate_constant_per_s": {"rev-vdW-DF2": [8.5, 9.3, 9.9], "r²SCAN+rVV10": [8.0, 9.0, 9.6], "optB88-vdW": [8.1, 9.0, 9.7], "RPBE": [8.5, 9.3, 9.9], "range": [0.5, 0.3, 0.3], "range_without_RPBE": [0.5, 0.3, 0.3]}}, "from_the_gas": {"about": "Of an ideal gas that is trapped at every collision, and then either leaves or takes this step, on 15 sites a nm².", "collisions_per_site_and_s_at_10_Pa": [15000.0, 14000.0, 13000.0], "log10_chance_per_collision": {"rev-vdW-DF2": [0.0, 0.0, 0.0], "r²SCAN+rVV10": [0.0, 0.0, 0.0], "optB88-vdW": [0.0, 0.0, 0.0], "RPBE": [0.0, 0.0, 0.0], "range": [0.0, 0.0, 0.0], "range_without_RPBE": [0.0, 0.0, 0.0]}}}, "in_rev-vdW-DF2": {"apart": {"CH2NH*": "C to 1 Si; N to 1 Si and 1 Ti", "CHNH*": "C to 1 Si and 1 Ti; N to 1 Si and 1 Ti", "H*": "H to 2 Ti"}, "along_the_path": {"before": {"eV_against_the_top_on_the_structures_mesh": -0.52, "parting_C1–H3_Å": 1.11, "bonded": "C to 1 Si and 1 Ti; N to 2 Ti"}, "top": {"eV_against_the_top_on_the_structures_mesh": 0.0, "parting_C1–H3_Å": 1.68, "bonded": "C to 1 Si and 1 Ti; H to 1 Ti; N to 2 Ti"}, "after": {"eV_against_the_top_on_the_structures_mesh": -0.33, "parting_C1–H3_Å": 2.62, "bonded": "C to 1 Si and 1 Ti; H to 1 Si and 1 Ti; N to 2 Ti"}}, "at_the_top": {"bonds_to_the_slab_Å": {"C1–Si(s)": [1.9], "C1–Ti(s)": [2.23], "H3–Ti(s)": [1.79], "N4–Ti(s)": [2.06, 2.33]}, "own_bonds_Å": {"C1–H2": 1.1, "C1–N4": 1.4, "N4–H5": 1.03}, "bader_charge_e": -1.44, "bader_charges_e": {"C1": -0.41, "H2": 0.06, "H3": -0.24, "N4": -1.21, "H5": 0.35}, "work_function_eV": {"clean": 4.38, "with_it": 4.05}, "d_band_centre_of_the_bonded_atoms_when_clean_eV": 1.09, "largest_move_of_a_slab_atom_Å": 0.2, "wavenumbers_cm-1": "888i 230 273 386 421 574 681 711 946 1075 1128 1283 1549 3000 3314", "structure_Å": "C1 0.00 0.00 1.35; H2 0.44 -0.36 2.29; H3 -0.13 -1.62 0.94; N4 -1.30 0.53 1.34; H5 -1.92 0.13 2.06; Ti(s) -0.93 -0.87 -0.48; Si(s) 0.94 0.91 -0.03; Ti(s) -1.84 1.96 -0.04"}}, "notes": ["No barrier was sought between the gas and its adsorbed state."], "run_times": ["a search for a fragment's poses with the learned potential PET-MAD (77 atoms): 162 s on 16 vCPUs (AMD EPYC).", "a search for a step's saddles with the learned potential PET-MAD (77 atoms): 278 s on 16 vCPUs (AMD EPYC).", "rev-vdW-DF2 search for a saddle and its ends in our DFT code, with the learned potential PET-MAD choosing the steps (77 atoms): 671 s on 16 vCPUs (Intel Xeon).", "rev-vdW-DF2 relaxation of a slab in our DFT code (72 atoms): 31 s on 16 vCPUs (AMD EPYC).", "rev-vdW-DF2 single point on a slab in our DFT code, with a search for lower electronic states, 3 runs (72 to 77 atoms): 17 to 194 s each on 16 vCPUs (AMD EPYC, Intel Xeon).", "r²SCAN+rVV10 single point on a slab in our DFT code, with a search for lower electronic states, 2 runs (72 to 77 atoms): 97 to 137 s each on 16 vCPUs (AMD EPYC).", "optB88-vdW single point on a slab in our DFT code, with a search for lower electronic states, 2 runs (72 to 77 atoms): 41 to 101 s each on 16 vCPUs (AMD EPYC, Intel Xeon).", "RPBE single point on a slab in our DFT code, with a search for lower electronic states, 2 runs (72 to 77 atoms): 32 to 38 s each on 16 vCPUs (AMD EPYC, Intel Xeon).", "searches for saddles and their ends with a learned potential, and not DFT (77 atoms): 17 s on one shared H100.", "rev-vdW-DF2 force constants of an adsorbate by finite differences in our DFT code (77 atoms): 349 s on 16 vCPUs (Intel Xeon)."]}